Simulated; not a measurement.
{"formula": "NiNb2O6", "space_group": "Pbcn", "property": "relaxed structure and ground state", "method": {"name": "vdW-DF2", "program": "VASP 6.6.1", "in_general": "The crystal is relaxed with density functional theory in VASP, a plane-wave PAW code, using vdW-DF2, a nonlocal van der Waals functional, with spin. DFT starts from a learned potential's guess (PET-MAD or PET-OMat) where that lies near the starting structure, and from the starting structure too where the guess goes far. A few collinear magnetic orders are tried wherever a moment survives, and the relaxation keeps the starting symmetry unless such an order lowers it. All this is at 0 K, for perfectly ordered crystals, without zero-point energy, spin–orbit coupling or a Hubbard U. VASP gives the energies, forces and stresses, and our own optimiser moves the atoms and the cell, with the stress corrected for the finite cutoff.", "caveats": ["This functional's exchange is a GGA's, which makes a magnetic insulator's gap far too narrow, or closes it. In our test rev-vdW-DF2 gave NiCl₂ 1.0 eV, where HSE06 gave 4.2."]}, "notes": ["This functional's exchange is a GGA's, which makes a magnetic insulator's gap far too narrow, or closes it. In our test rev-vdW-DF2 gave NiCl₂ 1.0 eV, where HSE06 gave 4.2."], "caution": "Some of these results are doubtful; see the notes after them.", "values": {"volume_Å3_per_atom": 12.01, "density_g_per_cm3": 5.23, "formation_energy_eV_per_atom": -2.594, "band_gap_eV": 1.51, "least_direct_gap_eV": 1.54, "magnetic_order": "antiferromagnetic", "net_spin_moment_μB_per_formula_unit": 0.0, "largest_atomic_spin_moment_μB": 1.56}, "structure": {"cell": {"a": 14.312, "b": 5.862, "c": 5.153}, "sites": [["Ni", "4c", 0, 0.1531, 0.25], ["Nb", "8d", 0.159, 0.3197, 0.7485], ["O", "8d", 0.0785, 0.1173, 0.9101], ["O", "8d", 0.0947, 0.3922, 0.426], ["O", "8d", 0.2445, 0.3735, 0.0802]], "relaxed_in": "vdW-DF2", "starting_structure": "a measured one from the Crystallography Open Database", "before_relaxation": {"space_group": "Pbcn", "cell": {"a": 14.032, "b": 5.687, "c": 5.033}, "sites": [["Ni", "4c", 0, 0.1554, 0.25], ["Nb", "8d", 0.1591, 0.319, 0.745], ["O", "8d", 0.079, 0.117, 0.912], ["O", "8d", 0.094, 0.391, 0.425], ["O", "8d", 0.243, 0.378, 0.078]]}}, "measured": ["Measured at an unlisted temperature: a = 14.032 Å, b = 5.687 Å and c = 5.033 Å (Wichmann and Müller-Buschbaum, Zeitschrift für anorganische und allgemeine Chemie, 1983; COD 2002316). The relaxed volume is 7.6% larger. In the measured cell, the relaxed fractional coordinates put every atom within 0.04 Å of its measured place."], "notes_on_the_results": {"notes": ["Relaxed NiNb₂O₆: space group Pbcn, 36 atoms in the primitive cell, 12.01 Å³ per atom, 5.23 g/cm³", "Neighbours: Ni has 6 O (2 at 2.09, 2 at 2.11 and 2 at 2.15 Å) [NiO₆ octahedron, angles 83 to 99°]. Nb has 6 O at 1.85 to 2.34 Å [NbO₆ octahedron, uneven bonds, angles 76 to 105°]. O1 has 1 Nb at 1.85 Å and 2 Ni at 2.09 and 2.11 Å. O2 has 2 Nb at 1.95 and 2.13 Å and 1 Ni at 2.15 Å. O3 has 3 Nb (1 at 1.99, 1 at 2.13 and 1 at 2.34 Å). The shortest Ni–Ni distance is 3.14 Å, Nb–Nb 3.33 Å and Ni–Nb 3.57 Å.", "Formation energy: −2.594 eV per atom, from ferromagnetic fcc Ni (space group Fm-3m), bcc Nb (space group Im-3m) and O₂ molecules.", "Magnetism: undecided, since the lowest states are too close to rank with confidence. One has a net moment of 2.0 μB per formula unit, and the results here are for another, which is antiferromagnetic, with no net moment. Spins are parallel out to 5.86 Å, and opposed in all of the Ni–Ni pairs at 7.69 Å and in all at 7.73 Å. The spins form alternating (100) layers, 7.2 Å apart. The moments within atomic spheres, whose radii are about 0.4 of each atom's shortest bond and so grow with it, are Ni ±1.56, O1 ±0.08, O2 ±0.04 μB.", "No state is clearly lower than this one, of those found from 12 collinear starts. On the structure relaxed from parallel spins, rougher runs with fewer k-points give the states these energies in meV per Ni, by the share of Ni–Ni pairs that are opposed: none at 3.14 Å, none at 4.81 Å, none at 5.15 Å and half at 7.69 Å, −0.6; half at 3.14 Å, half at 4.81 Å, all at 5.15 Å and half at 7.69 Å, −0.3; this order (none at 3.14 Å, none at 4.81 Å, none at 5.15 Å and all at 7.69 Å), 0.0; parallel, 0; all at 3.14 Å, all at 4.81 Å, none at 5.15 Å and half at 7.69 Å, +0.5. With the full k-points, and relaxed only where that promised a gain, this state lies 0.3 meV per Ni below parallel spins. Relaxing this order promised next to no gain, so its structure is the one to which the parallel start relaxed. The gap depends on the order: in vdW-DF2 and on the same k-points, the other state, with a net moment of 2.0 μB per formula unit, has a gap that is 0.07 eV narrower. In the rougher runs, an opposed order at +1.1 meV per Ni has a gap in vdW-DF2 that is 0.17 eV wider than parallel spins'. The list leaves out further states, from +0.1 up.", "Band gap (vdW-DF2): 1.51 eV, indirect, from a point near k = (0.17, 0, 0.33) to the zone-boundary point k = (0.5, 0, 0). The least direct gap is 1.54 eV, at a point near k = (0.17, 0, 0.27). Here k is in the reciprocal axes of the conventional cell."]}, "run_times": {"this_calculation": ["The learned potential PET-OMat, first guess at the structure, which DFT may not use (36 atoms): 10 s on 4 vCPUs (AMD EPYC).", "VASP, vdW-DF2 single point, 20 runs: from 2.1 min (36 atoms, 12 k-points, light settings) to 73 min (72 atoms, 12 k-points, spin-polarised, light settings) on 32 vCPUs, summing to 6.8 h.", "The learned potential PET-OMat, finite-difference Hessian to precondition DFT's relaxation, 2 runs: 10 s (36 atoms) and 27 s (72 atoms) on 4 vCPUs (AMD EPYC).", "VASP, vdW-DF2 relaxation, 2 runs (12 k-points, spin-polarised): 23 min (36 atoms, 6 steps) and 2.7 h (72 atoms, 7 steps) on 32 vCPUs (AMD EPYC).", "VASP, vdW-DF2 single point with band energies (36 atoms, 60 k-points, bands at 169 k-points, spin-polarised): 97 min on 32 vCPUs (AMD EPYC).", "Together these used 367 vCPU-hours."]}}